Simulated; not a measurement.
{"formula": "Cs2AgTaS4", "space_group": "Fddd", "property": "refractive index and optical absorption", "method": {"name": "r²SCAN+rVV10 by independent particles, moved to HSE06's gap, without excitons, local fields, phonons or spin–orbit coupling", "program": "dft", "known_error": "In our tests on 54 crystals with direct gaps over 1.2 eV, it missed the refractive index measured below the gap by 3% on average, while Abbe numbers were about a quarter too high, and absorption near the edge was often only half the measured."}, "notes": ["The onsets share the error of HSE06's gap. In our tests on nine compounds of Cu with an early transition metal, HSE06 was usually too wide, by 0.3 eV on average, and in two such oxides of Ag it was within 0.25.", "Coordinates of k are in the reciprocal axes of the conventional cell.", "The remaining notes are on the crystal's structure and ground state.", "r²SCAN+rVV10 puts Cu's and Ag's filled d levels too high, so such a compound's gap is typically 0.6 to 1.1 eV too narrow, and can close."], "structure": {"origin_choice": 2, "cell": {"a": 5.954, "b": 14.031, "c": 24.372}, "sites": [["Cs", "16g", 0.125, 0.125, 0.4452], ["Ag", "8a", 0.125, 0.125, 0.125], ["Ta", "8b", 0.125, 0.125, 0.625], ["S", "32h", 0.0907, 0.2789, 0.9297]], "relaxed_in": "r²SCAN+rVV10", "starting_structure": "a measured one from the Crystallography Open Database"}, "values": {"refractive_index_at_long_wavelengths": 2.08, "electronic_permittivity": 4.33, "refractive_index_at_589_nm": 2.18, "refractive_index_at_589_nm_by_polarisation": {"along a": 2.25, "along b": 2.15, "along c": 2.13}, "birefringence_at_long_wavelengths": 0.101, "birefringence_at_589_nm": 0.118, "abbe_number": 15, "onset_of_direct_absorption_at_1_per_μm_eV": 3.65, "onset_above_band_gap_eV": 0.16, "onset_of_direct_absorption_at_10_per_μm_eV": 3.89, "direct_absorption_at_589_nm_per_μm": 0, "efficiency_of_an_ideal_solar_cell_0.5_μm_thick_by_direct_absorption_percent": 0.7}, "ground_state": {"method": "r²SCAN+rVV10", "program": "dft", "energy_above_hull_meV_per_atom": 0, "magnetic_order": "none"}, "notes_on_the_results": {"notes": ["Every transition is moved up by 0.69 eV, which makes the least direct gap 3.64 eV, as in HSE06. The band gap in HSE06 is 3.50 eV, and without phonons nothing is absorbed between the two.", "The transition across r²SCAN+rVV10's least direct gap, at a point near k = (0.48, 0.02, 0.02), is weak: its Kane energy 2|p|²/m is 0.24 eV, as a mean over polarisations (0.00 along a, 0.71 along b and 0.00 along c). The first transition at that point whose mean Kane energy is 1 eV or more lies 1.04 eV higher.", "Some polarisation reaches 1 per μm at 3.64 eV, and at 3.94 eV all of them do, a spread of 0.30 eV. By axis, it is first reached at 3.94 eV along a, 3.64 eV along b and 3.66 eV along c.", "Up to 11 eV, the mean ε₂, smoothed, has peaks of 5.0 at 4.7 eV, 5.1 at 6.3 eV, 4.0 at 7.6 eV and 3.9 at 8.9 eV."]}, "run_times": {"this_property": ["HSE06 single point with band energies (16 atoms, 24 k-points, bands at 4 k-points): 53 s on 32 vCPUs (Intel Xeon).", "r²SCAN+rVV10 single point with independent-particle optics, 2 runs (16 atoms, 40 k-points): 58 s (1 k-point for the optics, 47 empty bands) and 14 min (99 empty bands) on 4 vCPUs (AMD EPYC).", "Together these used 88 vCPU-minutes."]}}